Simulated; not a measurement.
{"property": "formation energy and charge levels of a defect in a 2D semiconductor or insulator", "host": "monolayer SnS₂ (1T)", "formula": "SnS2", "defect": "Sb on a site of Sn beside an adatom of H", "symbol": "Sb_Sn–H_ad", "series": ["Atoms on a site of Sn, beside an adatom of H, in monolayer SnS₂, with what is put in changing", "Monolayers with Sb on the site of a cation beside H as an adatom, with the host changing"], "method": "Plane-wave PAW DFT in our DFT code, on a free-standing monolayer that repeats only in its plane, with no symmetry and no vibrations. r²SCAN+rVV10 made 99 rough relaxations in a cell of 36 sites at one k-point, from different sites, remade bonds, random moves and net spins, and from the lowest neutral shapes among 120 relaxations in a learned potential. The search had no starts from the learned potential PET-MAD. In 3,051 other cases its starts gave a neutral form over 0.1 eV (4% of a typical gap) below the other first starts' in 1.0%, and such a form of another defect in 2.4%. That test covered only neutral states. r²SCAN+rVV10 relaxed the lowest few at each charge in the main cell of 108 sites at Γ, and HSE06, which has no dispersion here, relaxed the lowest few of those, and each charge's shape at the next. r²SCAN+rVV10 also tried HSE06's lowest. rev-vdW-DF2 relaxed only r²SCAN+rVV10's lowest, or failing that HSE06's. Each of these three functionals has its own lattice, which is held. Forces were brought under 0.025 eV/Å. The charges from −2 to +2 were tried. The screened hybrid is a single point on HSE06's structure. It is r²SCAN with a share of exact exchange that follows the sheet's calculated screening, from 13% at short range to 100% at long range. Spin–orbit coupling is only in the values that name it, which are single points with any moment along the normal. Each listed charge's lowest state in the main cell was tested by our DFT code's search for lower electronic states. A charged cell is corrected to a lone defect by our own form of the dielectric-slab correction (after Komsa and others, Phys. Rev. X 4, 031044), with r²SCAN+rVV10's static polarisabilities and the far atoms' potentials. The large cell has 192 sites.", "lab_check_and_known_error": "This kind missed its lab check for levels, sites and ionisation energies, and passed it for the type of doping. The levels were measured by tunnelling in Mo and W dichalcogenides on substrates, while these sheets are free, and are themselves uncertain by 0.1 to 0.35 eV. With spin–orbit shifts added, HSE06's one-electron levels missed 21 measured depths by 0.30 eV on average (14% of the gap, against a mark of 10%), mostly by being shallower, and ordered 87% of clearly different pairs rightly. Its charge transition levels missed 12 by 0.29 eV (15%), the screened hybrid's by 0.27 (14%), and both ordered only 55% rightly. HSE06 had the measured type of doping in 24 of 26 cases, and the site, shape or spin in 10 of 14, some of them measured on thicker crystals, and two hosts' ionisation energies missed by 3% on average. Before doubtful measurements were set aside those were 25 of 29, 10 of 15 and, for three hosts, 6%. No formation energy was checked against a measurement. In r²SCAN+rVV10, and mostly in Mo and W dichalcogenides, a cell about twice as large moved formation energies and levels by 0.02 eV on average (under 1% of the mean energy or gap), though a shallow carrier's can move by 0.2. In that functional VASP repeated 49 formation energies to 0.02 eV on average (0.7% of their mean size), and 99 levels to under 0.01 eV (0.3% of the gap). In 59 cases from across this kind, a search with three times the starts found an HSE06 state that was over 0.1 eV lower (4% of a typical gap) at 10 of 195 charges, by up to 0.85 eV, though at none in a Mo or W dichalcogenide.", "definitions": "A defect counts as named while its guests stay near their sites and no other atom leaves its own by most of a bond. Other defects of the same atoms, such as swaps, weren't searched in full. Charge transition levels are thermodynamic, between the lowest shapes and spins found at each charge, and include the weakly screened energy of charging a sheet in vacuum. Of the band gaps, only the screened hybrid's and G₀W₀'s have that energy too, so a level just beyond another method's edge (a negative depth) can be inside a free sheet's gap. The screened hybrid's depths can be a few tenths of an eV too large, as its gap is mostly wider than G₀W₀'s and lacks spin–orbit coupling. A substrate or a dielectric would narrow the gap, and make donors and acceptors shallower. A carrier spreads over the cell if its mean weight on the outer half of the atoms is over 60% of that on all. A charge that is only such a carrier isn't counted, and a method that doesn't hold a charge has no value for its levels. A defect that is positive at mid-gap acts as a donor, and one that is negative as an acceptor, while a neutral one may still be a deep trap. There two charges are given where a level lies within 0.1 eV, and a neutral defect's spread carrier counts as given up. The screening length is 2π times the in-plane polarisability. One-electron levels are Kohn–Sham eigenvalues above that method's valence band, aligned by the far atoms with no charge correction. They're among the ten bands on either side of the last filled one, less those that spread over the cell. Without spin or spin–orbit coupling each holds two electrons. HSE06's solid reservoirs have r²SCAN+rVV10's cells, which are scaled to its own minimum unless they hold layers, chains or molecules. In a limit that is rich in one of the host's elements, the monolayer sets the other's, and no further compound is considered. A method in which the monolayer is unstable against its elements has no such limits. Heights count from the bent sheet, and nearest atoms are in Å from the defect's middle, with z along the normal. Moments are Hirshfeld's. A small v is a vacancy.", "notes": ["In the screened hybrid the charge -1 is stable over less than 0.15 eV, which is within the method's error."], "host_values": {"lattice_constants_Å": {"HSE06": [3.66], "r²SCAN+rVV10": [3.655], "rev-vdW-DF2": [3.683]}, "bonds_in_HSE06_Å": {"Sn–S": [2.56]}, "band_gap_eV": {"HSE06": 2.52, "screened hybrid": 3.58, "r²SCAN+rVV10": 1.95, "rev-vdW-DF2": 1.48, "r²SCAN+rVV10 with spin–orbit coupling": 1.96, "G₀W₀ from r²SCAN, on HSE06's structure": 3.38}, "valence_band_from_the_vacuum_eV": {"HSE06": -7.44, "screened hybrid": -8.03, "r²SCAN+rVV10": -7.11, "rev-vdW-DF2": -6.95, "r²SCAN+rVV10 with spin–orbit coupling": -7.11}, "static_screening_length_in_r²SCAN+rVV10_Å": 46.2, "carriers_trapped_by_the_perfect_sheet": {"about": "In the same cells and methods, the sheet with no defect was searched for a pair of holes or of electrons that traps itself, from joined atoms and broken bonds, and in HSE06 for a single carrier, from a few distortions. A positive depth means that they are lower trapped than in the band, and a negative one that the state is metastable. No barrier to trapping was calculated, and none of this was checked against a measurement.", "states": [{"carriers": "two holes", "structure_in_HSE06": "Of the host's atoms, these have drawn together: S–S from 3.66 to 2.11 Å. Of the host's atoms, these have drawn apart: S–Sn from 2.56 to 3.73 Å and S–Sn from 2.56 to 3.74 Å. The sheet bends by 0.2 Å across the cell.", "transition": "(+2/0)", "above_the_valence_band_eV": {"HSE06": 0.08, "screened hybrid": 0.51, "r²SCAN+rVV10": -0.37}}]}, "formation_energy_eV_per_formula_unit": {"HSE06": -1.36, "r²SCAN+rVV10": -1.38, "rev-vdW-DF2": -1.11}}, "formation_energy_when_neutral_eV": {"from solid Sb (R-3m), H₂ gas and α-Sn": {"HSE06": 1.09, "r²SCAN+rVV10": 1.19, "rev-vdW-DF2": 0.86, "r²SCAN+rVV10 in the large cell": 1.2}, "on the two limits": "They are lower bounds, since a guest's own compounds with the host's elements may form first, which can raise them by several eV.", "Sn-rich, with Sb from solid Sb (R-3m) and H from H₂ gas": {"HSE06": 1.09, "r²SCAN+rVV10": 1.19, "rev-vdW-DF2": 0.86}, "S-rich, with Sb from solid Sb (R-3m) and H from H₂ gas": {"HSE06": -0.27, "r²SCAN+rVV10": -0.19, "rev-vdW-DF2": -0.25}}, "energy_to_part_it_into_its_two_neutral_defects_eV": {"HSE06": 1.12, "r²SCAN+rVV10": 0.98, "rev-vdW-DF2": 0.81}, "charge_with_the_Fermi_level_at_mid_gap": {"HSE06": "0", "screened hybrid": "0", "r²SCAN+rVV10": "0", "rev-vdW-DF2": "0"}, "charges_stable_within_the_gap": {"HSE06": [2, 1, 0], "screened hybrid": [2, 1, 0, -1]}, "charge_transition_levels": [{"transition": "(+2/+1)", "from_the_vacuum_eV": {"HSE06": -6.96, "screened hybrid": -7.08, "r²SCAN+rVV10": -7.05, "rev-vdW-DF2": -7.13, "r²SCAN+rVV10 with spin–orbit coupling": -7.05, "r²SCAN+rVV10 in the large cell": -7.06}, "above_the_valence_band_eV": {"HSE06": 0.48, "screened hybrid": 0.95, "r²SCAN+rVV10": 0.06, "rev-vdW-DF2": -0.19, "r²SCAN+rVV10 with spin–orbit coupling": 0.06, "r²SCAN+rVV10 in the large cell": 0.06}, "below_the_conduction_band_eV": {"HSE06": 2.05, "screened hybrid": 2.63, "r²SCAN+rVV10": 1.89, "rev-vdW-DF2": 1.67, "r²SCAN+rVV10 with spin–orbit coupling": 1.89, "r²SCAN+rVV10 in the large cell": 1.9}}, {"transition": "(+1/0)", "from_the_vacuum_eV": {"HSE06": -6.5, "screened hybrid": -6.52, "r²SCAN+rVV10": -6.48, "rev-vdW-DF2": -6.63, "r²SCAN+rVV10 with spin–orbit coupling": -6.48, "r²SCAN+rVV10 in the large cell": -6.48}, "above_the_valence_band_eV": {"HSE06": 0.94, "screened hybrid": 1.5, "r²SCAN+rVV10": 0.63, "rev-vdW-DF2": 0.31, "r²SCAN+rVV10 with spin–orbit coupling": 0.63, "r²SCAN+rVV10 in the large cell": 0.64}, "below_the_conduction_band_eV": {"HSE06": 1.58, "screened hybrid": 2.08, "r²SCAN+rVV10": 1.32, "rev-vdW-DF2": 1.17, "r²SCAN+rVV10 with spin–orbit coupling": 1.32, "r²SCAN+rVV10 in the large cell": 1.32}}, {"transition": "(0/-1)", "caution": "Some of these results are doubtful; see the notes after them.", "from_the_vacuum_eV": {"HSE06": -4.45, "screened hybrid": -4.48}, "above_the_valence_band_eV": {"HSE06": 2.99, "screened hybrid": 3.54}, "below_the_conduction_band_eV": {"HSE06": -0.46, "screened hybrid": 0.04}, "notes_on_the_results": {"caution": ["At the charge -1 the carrier is lower when spread over the cell in HSE06, where a higher state that holds it is counted."]}}, {"transition": "(-1/-2)", "caution": "Some of these results are doubtful; see the notes after them.", "from_the_vacuum_eV": {"HSE06": -4.29, "screened hybrid": -4.3}, "above_the_valence_band_eV": {"HSE06": 3.15, "screened hybrid": 3.73}, "below_the_conduction_band_eV": {"HSE06": -0.63, "screened hybrid": -0.14}, "notes_on_the_results": {"caution": ["At the charge -1 the carrier is lower when spread over the cell in HSE06, where a higher state that holds it is counted."]}}], "agreement_of_the_methods": "HSE06, r²SCAN+rVV10 and rev-vdW-DF2 agree on the sign of the formation energy from the elements, and span 0.33 eV, or 28% of the largest. HSE06, screened hybrid, r²SCAN+rVV10 and rev-vdW-DF2 agree on its charge at mid-gap. From the vacuum, the 4 functionals' (+2/+1) levels span 0.17 eV, or 7% of HSE06's gap. From the vacuum, the 4 functionals' (+1/0) levels span 0.15 eV, or 6% of HSE06's gap. From the vacuum, the 2 functionals' (0/-1) levels span 0.03 eV, or 1% of HSE06's gap. From the vacuum, the 2 functionals' (-1/-2) levels span 0.01 eV, or 0% of HSE06's gap.", "states": [{"charge": 2, "method": "HSE06", "net_spin_μB": 0, "structure": "One Sb lies 0.11 Å sideways from a site of Sn, with 6 S at 2.48 (×2), 2.50 (×2), 2.53 and 2.60 Å. One H lies 1.15 Å beyond the sheet's outer plane of atoms, leaning from its nearest atom, with 1 S at 1.35 Å. Of the host's atoms, these have drawn apart: S–Sn from 2.56 to 3.14 Å. The Sb and the H are 3.13 Å apart.", "Bader_charges_e": ["Sb +1.79", "H +0.09"], "one_electron_levels_in_the_gap_eV": {"HSE06": ["1.96: empty, 70% on S, 17% on Sb, 11% on Sn"], "r²SCAN+rVV10 with spin–orbit coupling": ["1.32 (×2): empty"]}, "charge_correction_eV": 2.45, "nearest_atoms": ["Sb -0.50 0.74 0.08", "H 0.50 -0.74 2.65", "S 1.29 -0.34 1.63", "S 1.36 1.68 -1.35", "S -0.40 -1.33 -1.33", "S -2.19 1.75 -1.42", "S -2.24 -0.30 1.51", "S -0.40 2.79 1.49", "S -0.43 -3.51 1.50", "Sn 1.41 -2.54 0.08", "Sn -4.14 0.73 0.02", "Sn -2.26 3.94 0.03", "Sn -2.28 -2.49 0.05", "Sn 1.45 3.93 0.02", "Sn 3.51 0.85 -0.24"], "next_states_found": [{"higher_by_eV": {"HSE06": 0.09}, "net_spin_μB": 0, "structure": "One Sb lies 0.13 Å along the normal and 0.09 Å sideways from a site of Sn, with 6 S at 2.49 (×3), 2.52 and 2.55 (×2) Å. One H lies 0.54 Å beyond the sheet's outer plane of atoms, leaning from its nearest atom, with 1 S at 1.35 Å. Of the host's atoms, these have drawn apart: S–Sn from 2.56 to 3.47 Å. The sheet bends by 0.1 Å across the cell. The Sb and the H are 3.06 Å apart."}]}, {"charge": 1, "method": "HSE06", "net_spin_μB": 1, "structure": "One Sb lies 0.12 Å along the normal and 0.18 Å sideways from a site of Sn, with 5 S at 2.42 and 2.59 (×4) Å. From it, that site's other neighbours are 1 S at 3.04 Å. One H lies 1.01 Å beyond the sheet's outer plane of atoms, leaning from its nearest atom, with 1 S at 1.35 Å. The Sb and the H are 4.38 Å apart.", "largest_moments_μB": ["Sb 0.20", "S 0.17", "S 0.17", "S 0.15", "S 0.15"], "Bader_charges_e": ["Sb +1.50", "H +0.07"], "one_electron_levels_in_the_gap_eV": {"HSE06": ["0.78: up, filled, 73% on S, 20% on Sb, 5% on Sn", "1.73: down, empty, 72% on S, 19% on Sb, 8% on Sn"], "r²SCAN+rVV10 with spin–orbit coupling": ["0.63: filled", "1.17: empty"]}, "charge_correction_eV": 0.63, "nearest_atoms": ["Sb 1.53 0.88 -0.08", "H -1.53 -0.88 2.51", "S -0.61 -0.35 1.68", "S 3.23 1.86 -1.49", "S 1.34 -1.35 -1.38", "S -0.49 1.83 -1.39", "S 3.27 -0.25 1.48", "S 1.42 2.95 1.47", "S -4.16 -0.27 1.48", "S -2.31 -3.47 1.48", "Sn -2.36 0.81 0.06", "Sn -0.48 -2.45 0.06", "Sn 5.12 0.78 0.03", "Sn 3.24 4.04 0.02", "Sn -0.46 3.99 0.04", "Sn 3.23 -2.40 0.05", "Sn -4.14 -2.39 0.02"], "next_states_found": [{"higher_by_eV": {"HSE06": 0.11}, "net_spin_μB": 1, "structure": "One Sb lies 0.08 Å sideways from a site of Sn, with 6 S at 2.53, 2.58, 2.60 (×2), 2.65 and 2.79 Å. One H lies 1.08 Å beyond the sheet's outer plane of atoms, leaning from its nearest atom, with 1 S at 1.35 Å. Of the host's atoms, these have drawn apart: S–Sn from 2.56 to 3.21 Å. The Sb and the H are 3.11 Å apart."}]}, {"charge": 0, "method": "HSE06", "net_spin_μB": 0, "structure": "One Sb lies 0.08 Å along the normal and 0.09 Å sideways from a site of Sn, with 5 S at 2.47, 2.68 (×2) and 2.72 (×2) Å. From it, that site's other neighbours are 1 S at 2.97 Å. One H lies 0.85 Å beyond the sheet's outer plane of atoms, leaning from its nearest atom, with 1 S at 1.36 Å. The Sb and the H are 4.33 Å apart.", "Bader_charges_e": ["Sb +1.35", "H +0.04"], "one_electron_levels_in_the_gap_eV": {"HSE06": ["0.83: filled, 75% on S, 18% on Sb, 6% on Sn"], "r²SCAN+rVV10 with spin–orbit coupling": ["0.77 (×2): filled"]}, "nearest_atoms": ["Sb 1.62 -0.93 -0.19", "H -1.62 0.93 -2.37", "S -0.56 0.33 -1.77", "S 3.32 -1.92 1.29", "S -0.37 -1.99 1.34", "S 1.54 1.32 1.34", "S 1.56 -3.19 -1.62", "S 3.55 0.25 -1.62", "S -4.02 0.17 -1.45", "S -2.16 3.39 -1.45", "Sn -2.17 -0.92 -0.05", "Sn -0.29 2.35 -0.05", "Sn -3.96 2.29 0.01", "Sn 3.37 -4.11 -0.13", "Sn 5.25 -0.86 -0.13", "Sn 3.38 2.29 -0.10", "Sn -0.30 -4.07 -0.10", "S -2.09 1.21 1.38"], "next_states_found": [{"higher_by_eV": {"HSE06": 0.21}, "net_spin_μB": 0, "structure": "One Sb lies 0.07 Å sideways from a site of Sn, with 5 S at 2.47, 2.68 (×2) and 2.74 (×2) Å. From it, that site's other neighbours are 1 S at 3.28 Å. One H lies 2.17 Å along the normal and 1.37 Å sideways from a site of Sn, with 1 S at 1.35 Å. The Sb and the H are 2.64 Å apart."}]}, {"charge": -1, "method": "HSE06", "net_spin_μB": 1, "structure": "One Sb lies 0.05 Å sideways from a site of Sn, with 5 S at 2.56, 2.65, 2.70, 2.73 and 2.79 Å. From it, that site's other neighbours are 1 S at 3.01 Å. One H lies 0.87 Å beyond the sheet's outer plane of atoms, leaning from its nearest atom, with 1 S at 1.35 Å. Of the host's atoms, these have drawn apart: S–Sn from 2.56 to 3.04 Å. The Sb and the H are 2.98 Å apart.", "largest_moments_μB": ["Sn 0.23", "S 0.12", "S 0.11", "S 0.11", "S 0.10"], "Bader_charges_e": ["Sb +1.35", "H +0.02"], "one_electron_levels_in_the_gap_eV": {"HSE06": ["1.07: up, filled, 75% on S, 17% on Sb, 7% on Sn", "1.97: up, filled, 66% on S, 31% on Sn", "0.12: down, filled, 92% on S, 7% on Sn", "1.12: down, filled, 75% on S, 17% on Sb, 7% on Sn"]}, "charge_correction_eV": 0.57, "nearest_atoms": ["Sb -0.55 -0.74 0.08", "H 0.55 0.74 2.42", "S -0.31 1.65 1.90", "S -0.50 -2.86 -1.36", "S 1.42 0.41 -1.35", "S -2.43 0.26 -1.48", "S -2.53 -1.88 1.57", "S 1.49 -1.87 1.61", "S 3.24 1.41 1.55", "Sn 1.38 2.47 0.14", "Sn -2.38 -3.89 0.08", "Sn -4.21 -0.73 0.04", "Sn 1.34 -3.88 0.11", "Sn 3.16 -0.72 0.09", "Sn -2.45 2.47 -0.10"]}, {"charge": -2, "method": "HSE06", "net_spin_μB": 0, "structure": "One Sb lies 0.09 Å along the normal and 0.16 Å sideways from a site of Sn, with 5 S at 2.54, 2.59, 2.71, 2.73 and 2.89 Å. From it, that site's other neighbours are 1 S at 3.18 Å. One H lies 1.33 Å beyond the sheet's outer plane of atoms, leaning from its nearest atom, with 1 S at 1.35 Å. Of the host's atoms, these have drawn apart: S–Sn from 2.56 to 3.09 Å. The sheet bends by 0.2 Å across the cell. The Sb and the H are 4.16 Å apart.", "Bader_charges_e": ["Sb +1.33", "H -0.02"], "one_electron_levels_in_the_gap_eV": {"HSE06": ["0.14: filled, 92% on S, 6% on Sn", "0.23: filled, 91% on S, 6% on Sn", "0.28: filled, 92% on S, 7% on Sn", "1.08: filled, 75% on S, 18% on Sb, 6% on Sn", "1.55: filled, 66% on S, 30% on Sn"]}, "charge_correction_eV": 2.36, "nearest_atoms": ["Sb -0.86 -1.21 0.03", "H 0.86 1.21 2.94", "S -0.24 1.08 2.15", "S -0.72 -3.35 -1.33", "S -2.72 -0.45 -1.59", "S 1.21 -0.08 -1.32", "S 3.12 0.88 1.56", "S -2.76 -2.43 1.56", "S 1.26 -2.38 1.61", "Sn 1.17 1.96 0.24", "S 1.24 4.15 1.60", "Sn -2.51 1.81 0.20", "Sn -4.43 -1.29 0.00", "Sn 1.13 -4.37 0.13", "Sn 2.92 -1.24 0.11", "Sn -2.60 -4.42 0.08"]}], "lowest_neutral_shapes_of_the_search": [{"method": "r²SCAN+rVV10, roughly, in the small cell", "above_the_lowest_eV": 0.0, "net_spin_μB": 0, "structure": "One Sb lies 0.07 Å sideways from a site of Sn, with 5 S at 2.48, 2.68 (×2) and 2.72 (×2) Å. From it, that site's other neighbours are 1 S at 2.94 Å. One H lies 0.86 Å beyond the sheet's outer plane of atoms, leaning from its nearest atom, with 1 S at 1.36 Å. The Sb and the H are 4.28 Å apart."}, {"method": "r²SCAN+rVV10, roughly, in the small cell", "above_the_lowest_eV": 0.22, "net_spin_μB": 0, "structure": "One Sb lies 0.10 Å along the normal and 0.06 Å sideways from a site of Sn, with 5 S at 2.49, 2.68 (×2), 2.73 and 2.75 Å. From it, that site's other neighbours are 1 S at 3.26 Å. One H lies 2.14 Å along the normal and 1.30 Å sideways from a site of Sn, with 1 S at 1.35 Å. The Sb and the H are 2.63 Å apart."}], "run_times": ["r²SCAN+rVV10 single point in our DFT code (36 atoms): 12 s on 4 vCPUs (AMD EPYC).", "r²SCAN+rVV10 rough relaxations of the search, up to eight in turn, in our DFT code, 16 runs (37 atoms): 60 to 895 s each on 4 vCPUs (AMD EPYC 9755).", "relaxations with a learned potential, and not DFT (37 atoms): 4 s on one shared H100.", "r²SCAN+rVV10 single point in our DFT code, 5 runs (108 to 109 atoms): 35 to 134 s each on 16 vCPUs (AMD EPYC, AMD EPYC 9755, Intel Xeon 6975P-C).", "r²SCAN+rVV10 relaxation in our DFT code, 16 runs (109 atoms): 182 to 758 s each on 16 vCPUs (AMD EPYC 9755).", "HSE06 single point in our DFT code (108 atoms): 15 s on one H200.", "HSE06 relaxation in our DFT code, 17 runs (109 atoms): 14 to 38 s each on one H100.", "HSE06 search for a lower electronic state in our DFT code, 6 runs (109 atoms): 34 to 46 s each on one H100.", "r²SCAN+rVV10 search for a lower electronic state in our DFT code, 4 runs (109 atoms): 235 to 409 s each on 16 vCPUs (AMD EPYC 9755, Intel Xeon Platinum 8488C).", "screened hybrid single point in our DFT code (108 atoms): 28 s on one H200.", "screened hybrid single point with a search for a lower electronic state in our DFT code, 5 runs (109 atoms): 49 to 127 s each on one H100.", "rev-vdW-DF2 single point in our DFT code (108 atoms): 37 s on 16 vCPUs (AMD EPYC).", "rev-vdW-DF2 relaxation with a search for a lower electronic state in our DFT code, 5 runs (109 atoms): 163 to 490 s each on 16 vCPUs (AMD EPYC 9755).", "r²SCAN+rVV10 spin–orbit single point in our DFT code (108 atoms): 14 s on one H200.", "r²SCAN+rVV10 spin–orbit single point with a search for a lower electronic state in our DFT code, 3 runs (109 atoms): 14 to 31 s each on one H100.", "r²SCAN+rVV10 single point in our DFT code (192 atoms): 12 s on one H100.", "r²SCAN+rVV10 relaxation in our DFT code, 3 runs (193 atoms): 17 to 25 s each on one H100."]}